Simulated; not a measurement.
{"formula": "ZrSi64", "space_group": "P-43m", "property": "magnetic ground state among collinear orders", "method": {"name": "r²SCAN", "program": "dft", "known_error": "On metals with no moment on V to Ni or in an f shell in our tests, it told rightly whether a magnet has a net moment or is an antiferromagnet in 4 of 7, gave moments to 7 of 18 that have no magnetic order, and made weak magnets' moments several times too large. Its competing phases and elements may have used one too. Put on one zero, their energies agreed within 0.13 meV per atom in nine of ten, but about one magnetic run in fifty ended in another state."}, "notes": ["The moments are spins alone, and a site's is that within a sphere whose radius is about 0.4 of its atom's shortest bond.", "A label such as Si5 counts that element's sites, in the structure's order.", "r²SCAN can give a metal moments that are too large, or that the real one lacks, and can choose the wrong order."], "caution": "Some of these results are doubtful; see the notes after them.", "values": {"magnetic_order": "ferromagnetic", "kind_of_order_is_decided_in_this_method": true, "net_moment_μB_per_formula_unit": 2.17, "magnetisation_T": 0.019, "site_moments_μB": {"Zr": 0.47, "Si5": 0.04}, "spin_polarisation_at_fermi_level_percent": -63, "list_of_orders": [{"order": "spins opposed in 1/3 of the Zr–Zr pairs at 10.93 Å", "energy_meV_per_magnetic_atom": -6.3}, {"order": "spins opposed in 2/3 of the Zr–Zr pairs at 10.93 Å", "energy_meV_per_magnetic_atom": -2.2}, {"order": "parallel spins", "energy_meV_per_magnetic_atom": 0}, {"order": "spins opposed in all of the Zr–Zr pairs at 10.93 Å", "energy_meV_per_magnetic_atom": 12.0}]}, "structure": {"cell": {"a": 10.927}, "sites": [["Zr", "1a", 0, 0, 0], ["Si", "4e", 0.1332, 0.1332, 0.1332], ["Si", "4e", 0.2553, 0.2553, 0.2553], ["Si", "4e", 0.6251, 0.6251, 0.6251], ["Si", "4e", 0.7498, 0.7498, 0.7498], ["Si", "6f", 0.2573, 0, 0], ["Si", "6g", 0.2502, 0.5, 0.5], ["Si", "12h", 0.2501, 0.5, 0], ["Si", "12i", 0.126, 0.126, 0.6239], ["Si", "12i", 0.3762, 0.3762, 0.1237]], "relaxed_in": "r²SCAN", "starting_structure": "a calculated one from the Open Quantum Materials Database"}, "ground_state": {"method": "r²SCAN", "program": "dft", "energy_above_hull_meV_per_atom": 64}, "notes_on_the_results": {"notes": ["By their coarse meshes of k-points, the list's energies can be several meV off.", "The polarisation is averaged over about 0.1 eV, and is negative since it favours the minority spin.", "This is the lowest state found from five collinear starts. The list's distances and energies, per Zr, are from rougher runs with fewer k-points, on the structure relaxed from parallel spins. With the full k-points, and relaxed only where that promised a gain, the best other state lies 14.7 meV per Zr higher. Most of the moment lies outside the spheres of the atoms that count as magnetic, so these energies aren't couplings between those atoms' spins. The list leaves out the state without moments, which lies at +57."]}}